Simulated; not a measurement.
{"formula": "MgPd15Bi4", "space_group": "P4/mmm", "property": "plasma frequency and Fermi velocity", "method": {"name": "r²SCAN", "program": "The DFT code and BoltzTraP2 26.3.1", "known_error": "In our tests on 28 metals, its plasma frequencies missed the measured ones by 13% in the median and were mostly too high, most of all in the magnets Fe and FeSn, at 1.7 and 2.6 times the measured."}, "notes": ["BoltzTraP2 interpolated the bands from 1071 irreducible k-points. The sums over the Fermi surface are at 300 K, without spin–orbit coupling. The plasma frequency is Drude's, unscreened. All electrons are taken to have one mean free path λ, which isn't calculated. Correlations that make electrons heavier are left out."], "values": {"plasma_frequency_eV": 2.75, "rms_fermi_velocity_1e5_m_per_s": 3.42, "resistivity_times_mean_free_path_1e-16_ohm_m2": 25.1, "lowest_plasma_frequency_eV": 1.99, "highest_plasma_frequency_eV": 3.06, "resistivity_times_mean_free_path_along_best_axis_1e-16_ohm_m2": 20.5, "resistivity_times_mean_free_path_along_worst_axis_1e-16_ohm_m2": 45.6}, "structure": {"cell": {"a": 4.081, "c": 20.201}, "sites": [["Mg", "1a", 0, 0, 0], ["Pd", "1c", 0.5, 0.5, 0], ["Pd", "2e", 0, 0.5, 0.5], ["Pd", "2h", 0.5, 0.5, 0.1992], ["Pd", "2h", 0.5, 0.5, 0.3992], ["Pd", "4i", 0, 0.5, 0.0938], ["Pd", "4i", 0, 0.5, 0.2972], ["Bi", "2g", 0, 0, 0.1896], ["Bi", "2g", 0, 0, 0.3971]], "relaxed_in": "r²SCAN", "starting_structure": "a calculated one from the Alexandria database"}, "ground_state": {"method": "r²SCAN", "program": "dft", "energy_above_hull_meV_per_atom": 10, "magnetic_order": "none"}, "notes_on_the_results": {"notes": ["The plasma frequency is 3.06 eV in the ab plane and 1.99 along c, with a root mean square of 2.75. On their own k-mesh, these sums have 0.41 states per eV and atom at the Fermi level.", "The resistivity times λ is 20.5 × 10⁻¹⁶ Ω m² in the ab plane and 45.6 along c, with a harmonic mean of 25.1."]}, "run_times": {"this_property": ["r²SCAN single point with band energies, 11 runs (20 atoms, 128 k-points): from 23 s (bands at 40 k-points) to 2.6 min (bands at 320 k-points) on 16 vCPUs, summing to 13 min.", "BoltzTraP2, band interpolation and Boltzmann transport, 5 runs (20 atoms, 12 bands): from 3 s (40 irreducible k-points) to 11 s (1,071 irreducible k-points) on 4 vCPUs (AMD EPYC), summing to 29 s.", "Together these used 3.4 vCPU-hours."]}}